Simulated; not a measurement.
{"formula": "CaAl2Si2", "space_group": "I4/mmm", "property": "relaxed structure and formation energy", "method": {"name": "r²SCAN", "program": "dft", "known_error": "On alloys and other crystals with few anions or none in our tests, it missed measured formation enthalpies by 0.05 eV per atom and volumes by 1.5% on average. Its competing phases and elements may have used any of our builds. Put on one zero, their energies agreed within 0.13 meV per atom in nine of ten, but about one magnetic run in fifty ended in another state."}, "notes": ["The hull is built from a list of measured and predicted phases of these elements, in the same method. Most of those were relaxed by a learned potential and then loosely by DFT, which in a few left the potential's cell as it was.", "The states at the Fermi level are averaged over about 0.1 eV.", "The formation energy is relative to fcc Ca, fcc Al and diamond Si."], "structure": {"cell": {"a": 4.114, "c": 11.194}, "sites": [["Ca", "2a", 0, 0, 0], ["Al", "4d", 0, 0.5, 0.25], ["Si", "4e", 0, 0, 0.3827]], "relaxed_in": "r²SCAN", "before_relaxation": {"source": "a calculated one from the Open Quantum Materials Database", "space_group": "I4/mmm", "cell": {"a": 4.131, "c": 11.228}, "sites": [["Ca", "2a", 0, 0, 0], ["Al", "4d", 0, 0.5, 0.25], ["Si", "4e", 0, 0, 0.3852]]}}, "values": {"formation_energy_eV_per_atom": -0.24, "energy_above_hull_meV_per_atom": 116, "cohesive_energy_eV_per_atom": 3.96, "band_gap_eV": 0.0, "states_at_fermi_level_per_eV_per_atom": 0.28, "unenhanced_sommerfeld_coefficient_mJ_per_K2_per_mol_of_atoms": 0.66, "density_g_per_cm3": 2.63, "volume_Å3_per_atom": 18.94, "magnetic_order": "none", "dimensions_of_bonding": 3, "is_polar": false, "nearest_neighbours_Å": {"Al–Si": 2.54, "Ca–Si": 3.19}, "neighbours": {"Ca": "8 Si at 3.19 Å and 8 Al at 3.47 Å", "Al": "4 Si at 2.54 Å, 4 Al at 2.91 Å and 4 Ca at 3.47 Å", "Si": "4 Al at 2.54 Å, 1 Si at 2.63 Å and 4 Ca at 3.19 Å"}, "lowest_mixture_of_other_formulas": [{"formula": "CaAlSi2", "space_group": "P-3m1", "share_of_atoms": 0.8, "formation_energy_eV_per_atom": -0.358, "structure_is_from": "Alexandria"}, {"formula": "Al", "share_of_atoms": 0.2}], "energy_above_that_mixture_meV_per_atom": 47}, "measured": ["Measured on CaAl2Si2 (CaAl2Si2 type, P-3m1): Sommerfeld coefficient 0.104 mJ/(K²·mol of atoms) (relaxation calorimetry).", "Measured on CaAl2Si2 (CaAl2Si2 type, P-3m1): band gap 0 eV (a metal, no gap).", "Measured on CaAl2Si2 (P-3m1): volume 21.11 Å³/atom (diffraction)."], "notes_on_the_results": {"notes": ["DFT reaches this structure both by itself and after a learned potential has taken the relaxation's first steps. No distortion of lower symmetry was looked for, except any that an order of spins or orbitals brings, so the crystal may be unstable against one.", "The crystal lies 116 meV per atom above another structure of this formula, a measured one (COD 1529999) in space group P-3m1. That structure has a formation energy of −0.356 eV per atom and 21.0 Å³ per atom, and is listed with 5 atoms in its primitive cell. On its own mesh of k-points, that structure's gap is zero in r²SCAN.", "No moments survive from a start with parallel spins."]}, "run_times": {"relaxation_and_ground_state": ["The learned potential PET-MAD, first guess at the structure, which DFT may not use (5 atoms): 15 s on 4 vCPUs (Intel Xeon).", "r²SCAN single point, 5 runs (5 atoms): from 4 s (400 k-points, light settings) to 11 s (864 k-points) on 4 vCPUs (Intel Xeon), summing to 38 s.", "r²SCAN relaxation, 5 runs (5 atoms): from 10 s (400 k-points, 2 steps) to 18 s (400 k-points, 8 steps) on 4 vCPUs (Intel Xeon), summing to 73 s.", "r²SCAN single point with band energies (5 atoms, 512 k-points, bands at 187 k-points): 7 s on 4 vCPUs (Intel Xeon).", "Together these used 8.9 vCPU-minutes."]}}